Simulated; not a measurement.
{"formula": "Ti2ZnGa", "space_group": "P4/mmm", "property": "relaxed structure and formation energy", "method": {"name": "r²SCAN", "program": "dft", "known_error": "On alloys and other crystals with few anions or none in our tests, it missed measured formation enthalpies by 0.05 eV per atom and volumes by 1.5% on average. Its competing phases and elements may have used any of our builds. Put on one zero, their energies agreed within 0.13 meV per atom in nine of ten, but about one magnetic run in fifty ended in another state."}, "notes": ["A learned potential took the relaxation's first steps, and DFT finished it. No distortion of lower symmetry was looked for, except any that an order of spins or orbitals brings, so the crystal may be unstable against one.", "The hull is built from a list of measured and predicted phases of these elements, in the same method. Most of those were relaxed by a learned potential and then loosely by DFT, which in a few left the potential's cell as it was.", "In our tests the cohesive energies of 22 transition metals missed by 0.4 eV per atom on average, and a compound carries its elements' errors in proportion.", "The states at the Fermi level are averaged over about 0.1 eV.", "The formation energy is relative to ω-Ti (lower in r²SCAN than its usual form), hcp Zn and α-Ga.", "Our list of phases has no other structure of this formula, so none was compared.", "r²SCAN can give a metal moments that are too large, or that the real one lacks, and can choose the wrong order."], "structure": {"cell": {"a": 3.927, "c": 4.031}, "sites": [["Ti", "2e", 0, 0.5, 0.5], ["Zn", "1a", 0, 0, 0], ["Ga", "1c", 0.5, 0.5, 0]], "relaxed_in": "r²SCAN", "before_relaxation": {"source": "a calculated one from the Open Quantum Materials Database", "space_group": "P4/mmm", "cell": {"a": 3.996, "c": 3.874}, "sites": [["Ti", "2e", 0, 0.5, 0.5], ["Zn", "1a", 0, 0, 0], ["Ga", "1c", 0.5, 0.5, 0]]}}, "values": {"formation_energy_eV_per_atom": -0.418, "energy_above_hull_meV_per_atom": 11, "cohesive_energy_eV_per_atom": 3.84, "band_gap_eV": 0.0, "states_at_fermi_level_per_eV_per_atom": 0.29, "unenhanced_sommerfeld_coefficient_mJ_per_K2_per_mol_of_atoms": 0.68, "density_g_per_cm3": 6.17, "volume_Å3_per_atom": 15.54, "magnetic_order": "antiferromagnetic", "kind_of_order_is_decided_in_this_method": true, "net_moment_μB_per_formula_unit": 0.0, "dimensions_of_bonding": 3, "is_polar": false, "nearest_neighbours_Å": {"Ti–Ti": 2.78, "Zn–Ga": 2.78}, "neighbours": {"Ti": "4 Ti at 2.78 Å, 4 Zn at 2.81 Å and 4 Ga at 2.81 Å [cuboctahedron]", "Zn": "4 Ga at 2.78 Å and 8 Ti at 2.81 Å [cuboctahedron]", "Ga": "4 Zn at 2.78 Å and 8 Ti at 2.81 Å [cuboctahedron]"}, "shortest_distances_of_other_pairs_Å": {"Zn–Zn": 3.93, "Ga–Ga": 3.93}, "lowest_mixture_of_other_formulas": [{"formula": "Ti5Ga3", "space_group": "I4/mcm", "share_of_atoms": 0.6, "formation_energy_eV_per_atom": -0.507, "structure_is_from": "the Materials Project"}, {"formula": "TiZn2", "space_group": "P6_3/mmc", "share_of_atoms": 0.3, "formation_energy_eV_per_atom": -0.29, "structure_is_from": "the Materials Project"}, {"formula": "TiZn2Ga", "space_group": "P4/mmm", "share_of_atoms": 0.1, "formation_energy_eV_per_atom": -0.374, "structure_is_by_analogy": true}], "energy_above_that_mixture_meV_per_atom": 11}, "notes_on_the_results": {"notes": ["The relaxed crystal is itself among the listed phases, one from OQMD.", "Its electrons could fill whole bands, but these overlap the next by at least 1.60 eV."]}, "run_times": {"relaxation_and_ground_state": ["The learned potential PET-MAD, first guess at the structure, which DFT may not use (4 atoms): 13 s on 4 vCPUs (Intel Xeon).", "r²SCAN single point, 15 runs: from 6 s (4 atoms, 490 k-points, light settings) to 19 s (16 atoms, 160 k-points, spin-polarised, light settings) on 4 vCPUs, summing to 2.8 min.", "r²SCAN single point (8 atoms, 1,690 k-points, spin-polarised): 25 s on 16 vCPUs (Intel Xeon).", "r²SCAN relaxation, 2 runs (spin-polarised): 10 s (4 atoms, 588 k-points, 6 steps) and 14 s (8 atoms, 7×7×7 k-mesh, 5 steps) on 4 vCPUs.", "r²SCAN relaxation, 3 runs (spin-polarised): from 10 s (8 atoms, 294 k-points, 5 steps) to 24 s (16 atoms, 192 k-points, 6 steps) on 16 vCPUs (AMD EPYC), summing to 50 s.", "r²SCAN relaxation (8 atoms, 1,690 k-points, spin-polarised, 4 steps): 4 s on one H100 GPU.", "r²SCAN single point with band energies (8 atoms, 1,690 k-points, bands at 178 k-points, spin-polarised): 41 s on 4 vCPUs (Intel Xeon 6975P-C).", "Together these used 36 vCPU-minutes and 4 s of an H100."]}}